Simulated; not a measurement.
{"formula": "LiRa2IO6", "space_group": "Fm-3m", "property": "spin–orbit splittings at the band edges", "method": {"name": "r²SCAN with spin–orbit coupling", "program": "dft", "known_error": "In our tests on 11 semiconductors with no atom heavier than tellurium, r²SCAN's split-off energies were typically 5% under the measured ones (in Carrier and Wei, arXiv:cond-mat/0403409), while its gaps are usually too narrow, and its spin splittings have had only one test against measurement (Sakano et al., arXiv:1205.3005)."}, "notes": ["The bands, and so the gap, were made self-consistent with spin–orbit coupling, with no atom moved.", "The crystal has an inversion, which with time reversal keeps every level twofold, so no band's spins are split.", "The remaining notes are on the crystal's structure and ground state.", "Nearly all the compounds of Ra from which the hull is built are copies of like elements' compounds, so a missing competing phase is likelier than usual.", "The gap in r²SCAN is typically 20 to 30% too narrow, by our tests."], "structure": {"cell": {"a": 8.38}, "sites": [["Li", "4a", 0, 0, 0], ["Ra", "8c", 0.25, 0.25, 0.25], ["I", "4b", 0.5, 0.5, 0.5], ["O", "24e", 0.2737, 0, 0]], "relaxed_in": "r²SCAN", "starting_structure": "a guess, made by putting other elements into another crystal's structure, with its cell estimated from like compounds, by learned potentials and a fit to DFT's volumes"}, "values": {"r²SCAN_gap_without_the_coupling_eV": 2.88, "r²SCAN_gap_with_the_coupling_eV": 2.89, "valence_top_at": "Γ", "conduction_bottom_at": "Γ", "valence_split_off_energy_eV": 0.018, "valence_spin_splitting_meV": 0, "valence_spin_splitting_coefficient_α_eV_Å": 0, "conduction_spin_splitting_meV": 0, "conduction_spin_splitting_coefficient_α_eV_Å": 0}, "ground_state": {"method": "r²SCAN", "program": "dft", "energy_above_hull_meV_per_atom": 0, "magnetic_order": "none"}, "notes_on_the_results": {"notes": ["Without the coupling, the valence edge at Γ is a threefold level. With it, the edge there is fourfold, counting spins, and a twofold level lies 18 meV lower, which is the split-off energy.", "Without the coupling, the conduction edge isn't a threefold level that lies clear of the other bands, so it gets no split-off energy."]}, "run_times": {"this_property": ["r²SCAN+SOC single point with band energies (10 atoms, 4×4×4 k-mesh, with a search for the band edges over many further k-points): 32 s on 16 vCPUs (Intel Xeon)."]}}